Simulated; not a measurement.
{"formula": "BiAuO2", "space_group": "R-3m", "property": "electric field gradients and quadrupole couplings", "method": {"name": "r²SCAN", "program": "dft", "known_error": "These runs use's own PAW data, which differ from the ground state's."}, "notes": ["Spin–orbit coupling is left out, which can move the gradients at and beside Bi and Au. In our tests it moved some heavy elements' by next to nothing, and Bi's in Bi₂Se₃ by over half.", "The remaining notes are on the crystal's structure and ground state.", "With spin–orbit coupling a gap in r²SCAN is usually too narrow, so it needn't be nearer the real one than the gap without."], "caution": "The crystal's structure or ground state is in some doubt; see the notes after the results.", "values": {"sites": {"Bi": {"Vzz_1e21_V_per_m2": 27.1, "asymmetry": 0.0, "Vzz_axis": "along c", "isotope": "209Bi", "quadrupole_coupling_size_MHz": 277, "highest_NQR_line_MHz": 46.2}, "Au": {"Vzz_1e21_V_per_m2": -39.4, "asymmetry": 0.0, "isotope": "197Au", "quadrupole_coupling_size_MHz": 521, "highest_NQR_line_MHz": 260}, "O": {"Vzz_1e21_V_per_m2": 5.91, "asymmetry": 0.0, "isotope": "17O", "quadrupole_coupling_size_MHz": 3.66, "highest_NQR_line_MHz": 1.1}}}, "structure": {"cell": {"a": 3.734, "c": 18.3}, "sites": [["Bi", "3a", 0, 0, 0], ["Au", "3b", 0, 0, 0.5], ["O", "6c", 0, 0, 0.3901]], "relaxed_in": "r²SCAN", "starting_structure": "a calculated one from the Alexandria database"}, "ground_state": {"method": "r²SCAN", "program": "dft", "energy_above_hull_meV_per_atom": 140, "magnetic_order": "none"}, "notes_on_the_results": {"notes": ["The gradients are for atoms at rest. Vzz is the tensor's principal value of largest size. A coupling is the size of eQVzz/h, for the isotope's tabulated quadrupole moment Q (Stone, IAEA, INDC(NDS)-0833, 2021, and for Bi arXiv:2503.19488).", "By Löwdin's projections in the DFT code, Bi's p orbital along the axis of Vzz holds 0.50 electrons, and the two across it 0.53 each on average. These counts move charge from anions to cations, so they compare only between sites with like neighbours, and to about 0.03 electron. In our tests an imbalance of under 0.2 electron followed the gradient poorly.", "The gradient at Au is less sure than the known error says. Those of linear gold(I) were 11 to 38% too small, and those of square-planar gold(III) up to 1.9 mm/s off, most of all where the measured one is near zero.", "The remaining notes are on the crystal's structure and ground state.", "Another structure of this formula, one from the Materials Project in space group P2_1/m, lies 91 meV per atom below the crystal.", "In our tests on compounds of Rh, Ir, Pd, Pt or Au with oxygen or a halogen, so narrow a gap in r²SCAN was typically 45 to 65% narrower than HSE06's, which may itself be too wide."]}, "run_times": {"this_property": ["r²SCAN single point with electric field gradients (4 atoms, 500 k-points): 13 s on 4 vCPUs (Intel Xeon).", "r²SCAN single point (4 atoms, 500 k-points): 3 s on 4 vCPUs (AMD EPYC).", "Together these used 64 vCPU-seconds."]}}